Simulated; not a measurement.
{"material": "amorphous Al₈₂Si₁₈ oxide", "nominal_atomic_percent": {"Al": 31.66, "O": 61.39, "Si": 6.95}, "how_its_cells_were_made": "The learned potential PET-MAD-S 1.6 cooled 6 melts of about 101 atoms (starting temperature 3100 to 3700 K) at 69 to 82 K/ps, with its pressure corrected to DFT's, to 45% of their starting temperature, and then to 300 K in a few ps. VASP, in r²SCAN+rVV10 without spin, then relaxed each glass's atoms and volume at 0 K. Springs kept the hot anions from pairing. So fast a quench leaves more disorder than a real glass has, and the composition may really crystallise or unmix.", "cell": "Number 4 of 6. One cell's values scatter about the glass's.", "atoms_in_the_cell": {"Al": 32, "O": 62, "Si": 7}, "structure": {"method": "A learned potential's quench, last relaxed in r²SCAN+rVV10 by our DFT code.", "cubic_cell_side_angstrom": 10.26, "positions_angstrom": {"Al": [[1.47, 9.92, 2.44], [7.47, 9.88, 6.93], [1.59, 7.81, 4.93], [7.01, 7.77, 4.91], [5.0, 8.0, 8.54], [8.84, 3.28, 0.65], [0.11, 5.36, 9.07], [2.96, 5.47, 8.62], [9.56, 0.02, 4.4], [7.04, 2.93, 3.11], [1.66, 3.79, 1.14], [0.52, 6.71, 1.89], [3.04, 2.51, 6.96], [6.28, 2.22, 0.04], [10.13, 2.21, 2.83], [9.96, 2.91, 6.0], [4.51, 3.73, 1.98], [6.59, 2.39, 6.23], [6.61, 5.15, 4.94], [2.29, 0.17, 5.33], [4.88, 9.88, 5.79], [8.46, 0.38, 9.73], [1.62, 5.3, 6.34], [10.26, 8.32, 9.96], [0.62, 2.51, 9.06], [9.81, 6.05, 4.45], [2.75, 8.64, 0.26], [4.18, 7.21, 6.03], [2.64, 10.04, 8.2], [10.17, 10.02, 7.6], [9.07, 7.28, 7.06], [8.03, 4.22, 8.02]], "O": [[7.07, 1.18, 3.42], [7.93, 1.76, 0.36], [8.7, 3.11, 2.48], [1.55, 4.2, 9.63], [1.45, 9.97, 6.87], [0.22, 4.58, 5.41], [1.92, 5.5, 1.72], [4.5, 5.41, 1.69], [5.82, 9.16, 4.3], [9.99, 0.86, 9.0], [1.45, 3.08, 2.95], [6.47, 4.87, 7.07], [6.49, 9.52, 1.69], [4.97, 2.8, 7.08], [0.91, 8.47, 1.4], [2.49, 1.53, 9.0], [6.53, 3.37, 4.8], [5.58, 6.6, 5.05], [3.39, 7.92, 1.83], [10.16, 0.48, 2.57], [9.86, 1.85, 4.6], [0.29, 2.66, 0.83], [3.02, 6.72, 10.02], [4.37, 4.48, 9.16], [4.88, 1.28, 10.05], [5.97, 2.91, 1.63], [7.29, 0.17, 8.52], [10.21, 6.58, 0.12], [2.63, 0.18, 1.0], [8.92, 5.76, 7.94], [2.32, 2.16, 5.33], [7.65, 8.17, 6.5], [7.37, 7.14, 1.77], [0.97, 9.47, 4.38], [1.49, 9.08, 9.3], [2.86, 4.26, 7.06], [9.4, 3.69, 9.15], [2.64, 6.45, 5.48], [8.2, 9.1, 3.88], [8.29, 2.95, 6.74], [3.2, 2.84, 1.02], [5.25, 8.6, 6.89], [0.89, 6.94, 3.59], [0.85, 2.57, 7.29], [9.36, 5.76, 2.63], [4.0, 3.19, 3.55], [4.11, 6.65, 7.73], [1.31, 6.01, 7.94], [6.27, 7.87, 9.73], [8.61, 9.04, 0.32], [3.63, 0.64, 6.7], [8.07, 6.22, 4.95], [7.94, 4.79, 0.63], [0.08, 7.21, 5.84], [6.34, 0.68, 6.06], [3.88, 9.19, 9.17], [6.65, 3.35, 8.95], [3.29, 8.83, 5.25], [9.09, 0.04, 6.23], [9.57, 8.48, 8.26], [2.68, 0.72, 3.49], [6.86, 4.91, 3.08]], "Si": [[2.68, 2.36, 3.77], [6.86, 9.9, 3.24], [3.32, 6.38, 1.34], [7.13, 8.35, 0.73], [7.84, 5.61, 1.99], [5.42, 4.05, 8.06], [3.35, 1.41, 0.18]]}}, "density": {"method": "The volume that VASP's r²SCAN+rVV10 gave after the learned potential's quench.", "known_error": "It was 4% from the measured density (root mean square) in 45 oxide glasses and dense films.", "g_per_cm3": 3.15}, "thermal_conductivity": {"method": "Calculated by the harmonic theory of Allen and Feldman, in r²SCAN+rVV10 without spin, by our plane-wave PAW DFT code. That relaxed the cell's atoms again at its volume, to 0.003 eV/Å, and found its force constants by perturbation theory, at 500 eV and Γ. They were interpolated to 4×4×4 wavevectors, with the long-ranged forces of the Born charges. A mode's diffusivity sums its couplings to the others by the heat flux, and we gave that sum's delta function a Gaussian's standard deviation of 1.5 meV, which is four spacings of the lower half of the modes. The modes have Bose–Einstein statistics, and the structure is frozen at every temperature. Anharmonicity, the long free paths of sound waves, any electrons' heat and a film's interfaces are left out.", "known_error": "It usually reads low, and it failed its check on films. For about 55 bulk oxide glasses at room temperature, it gave a median 0.8 of the measured value, and 0.65 to 1.1 for eight in ten. About a quarter of those were measured as diffusivities, which we multiplied by our own heat capacities. For 19 oxide and nitride films the median was 0.8 too, but that range was 0.5 to 1.6, and it predicted the changes between one laboratory's films no better than assuming none. In–Zn and In–Ga–Zn oxides read 0.45 to 0.75, and no oxide of Hf or Zr could be checked. Other temperatures are nearly unchecked, and the cold values can be much lower still, as Si₃N₄'s was at 100 K.", "cautions": ["Some of these results are doubtful; see the notes after them."], "at_300_k_w_per_m_k": 1.43, "along_x_y_and_z_at_300_k_w_per_m_k": [1.4, 1.45, 1.45], "by_temperature_w_per_m_k": {"100 K": 0.537, "150 K": 0.859, "200 K": 1.11, "250 K": 1.3, "300 K": 1.43, "400 K": 1.61, "500 K": 1.71, "600 K": 1.78}, "notes_on_the_results": {"cautions": ["In this cell, halving or doubling the Gaussian changes the value at 100 K by 10%."]}}, "dielectric_response": {"method": "Perturbation theory in r²SCAN+rVV10 by our DFT code, on a shifted 2×2×2 mesh, with the ions' part from the harmonic modes at Γ. One soft mode can dominate that part in a cell.", "known_error": "These weren't themselves checked against measurements. In 356 oxide cells both constants were a median 2% above those of a method in VASP, whose static constant erred by about 25% against measured oxides. That one was 1.6 to 1.8 times too high for five of nine films with much La or Zr, and only 0.4 to 0.6 of the four highest measured constants, those of Nb₂O₅, SrTa₂O₆, LaLuO₃ and a bismuth borate.", "electronic_dielectric_constant": 2.77, "static_dielectric_constant": 8.4, "mean_born_charges_e": {"Al": 2.81, "O": -1.81, "Si": 3.15}}, "run_times": ["r²SCAN+rVV10 relaxation, perturbation theory with a field and Allen–Feldman sums in our DFT code (101 atoms): 376 s on 16 vCPUs (AMD EPYC)."]}